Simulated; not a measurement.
{"formula": "HgGa2S4", "space_group": "I-4", "property": "refractive index and optical absorption", "method": {"name": "r²SCAN by independent particles, moved to HSE06's gap, without excitons, local fields, phonons or spin–orbit coupling", "program": "dft", "known_error": "In our tests on 54 crystals with direct gaps over 1.2 eV, it missed the refractive index measured below the gap by 3% on average, while Abbe numbers were about a quarter too high, and absorption near the edge was often only half the measured."}, "notes": ["The onsets share the error of HSE06's gap. In our tests on 150 semiconductors to which it gave 1 to 4 eV, HSE06 missed the measured gap by 0.3 eV on average, and was up to about 1 eV too narrow in ionic ones.", "The remaining notes are on the crystal's structure and ground state.", "The gap in r²SCAN is typically 20 to 30% too narrow, by our tests."], "caution": "The crystal's structure or ground state is in some doubt; see the notes after the results.", "values": {"refractive_index_at_long_wavelengths": 2.43, "electronic_permittivity": 5.93, "refractive_index_at_589_nm": 2.59, "refractive_index_at_589_nm_by_polarisation": {"across c": 2.61, "along c": 2.56}, "birefringence_at_long_wavelengths": 0.045, "birefringence_at_589_nm": 0.055, "abbe_number": null, "onset_of_direct_absorption_at_1_per_μm_eV": 2.69, "onset_above_band_gap_eV": 0.03, "onset_of_direct_absorption_at_10_per_μm_eV": 3.58, "direct_absorption_at_589_nm_per_μm": 0, "efficiency_of_an_ideal_solar_cell_0.5_μm_thick_by_direct_absorption_percent": 8.8}, "measured": ["Measured: refractive index 2.589 (at 632.8 nm, in the basal plane, 298 K).", "Measured: refractive index 2.71 (at 514.5 nm, along c, 298 K).", "Measured: refractive index 2.5349 (at 632.8 nm, along c, 298 K).", "Measured: refractive index 2.6592 (at 549.5 nm, in the basal plane, 298 K).", "Measured: refractive index 2.5549 (at 600.9 nm, along c, 298 K).", "Measured: refractive index 2.472 (single crystal, at 1150 nm, in the basal plane, 293 K).", "Measured: size of the birefringence 0.06 (defect chalcopyrite, approximate)."], "structure": {"cell": {"a": 5.588, "c": 10.26}, "sites": [["Hg", "2a", 0, 0, 0], ["Ga", "2b", 0, 0, 0.5], ["Ga", "2c", 0, 0.5, 0.25], ["S", "8g", 0.2306, 0.2269, 0.6365]], "relaxed_in": "r²SCAN", "starting_structure": "a measured one from the Crystallography Open Database"}, "ground_state": {"method": "r²SCAN", "program": "dft", "energy_above_hull_meV_per_atom": 0, "magnetic_order": "none"}, "notes_on_the_results": {"notes": ["Every transition is moved up by 0.60 eV, which makes the least direct gap 2.66 eV, as in HSE06. That is also its band gap.", "The transition across r²SCAN's least direct gap, at Γ, is allowed: its Kane energy 2|p|²/m is 5.55 eV, as a mean over polarisations (8.3 across c and 0.00 along c). That is summed over the 2 transitions within about 0.03 eV of the lowest. Another strong transition lies only 0.06 eV higher, and isn't counted.", "The polarisations' onsets lie close together: their spread, from where one reaches 1 per μm to where all do, is 0.06 eV.", "Up to 10 eV, the mean ε₂, smoothed, has peaks of 6.4 at 4.2 eV, 6.6 at 4.9 eV and 8.1 at 7.3 eV.", "The mean index rises by 0.1667 from 656 to 486 nm, for an Abbe number of 9.6, which doesn't count, since the crystal absorbs at or near those wavelengths.", "Sunlight (AM1.5G) offers 4.4 mA/cm² above the band gap of 2.66 eV, of which a film 500 nm thick on a mirror, with no reflection at its front, absorbs 4.1. With only the radiative loss of a perfect absorber with that gap, a film's efficiency would be 8.8%.", "The remaining notes are on the crystal's structure and ground state.", "Learned potentials relaxed some other structures of this formula and put them higher, and DFT didn't calculate them, so one may still be lower."]}, "run_times": {"this_property": ["HSE06 single point with band energies (7 atoms, 4×4×4 k-mesh, bands at 1 k-point): 31 s on 16 vCPUs (Intel Xeon).", "r²SCAN single point with independent-particle optics, 2 runs (7 atoms, 5×5×5 k-mesh): 14 s (1 k-point for the optics, 13 empty bands) and 2.3 min (31 empty bands) on 4 vCPUs (AMD EPYC).", "Together these used 18 vCPU-minutes."]}}